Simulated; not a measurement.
{"material": "amorphous Zr₅₄La₂₇Ti₁₉ oxide", "nominal_atomic_percent": {"La": 9.42, "O": 65.1, "Ti": 6.63, "Zr": 18.85}, "how_its_cells_were_made": "The learned potential PET-MAD-S 1.6 cooled 6 melts of about 101 atoms (starting temperature 3900 to 4200 K) at 86 to 93 K/ps, with its pressure corrected to DFT's, to 45% of their starting temperature, and then to 300 K in a few ps. VASP, in r²SCAN+rVV10 without spin, then relaxed each glass's atoms and volume at 0 K. Springs kept the hot anions from pairing. So fast a quench leaves more disorder than a real glass has, and the composition may really crystallise or unmix.", "cell": "Number 6 of 6. One cell's values scatter about the glass's.", "atoms_in_the_cell": {"La": 10, "O": 67, "Ti": 7, "Zr": 19}, "structure": {"method": "A learned potential's quench, last relaxed in r²SCAN+rVV10 by our DFT code.", "cubic_cell_side_angstrom": 11.096, "positions_angstrom": {"La": [[3.57, 10.21, 4.13], [9.57, 8.47, 1.51], [3.09, 1.68, 10.69], [0.22, 7.66, 9.43], [7.26, 0.64, 9.69], [1.29, 5.04, 0.65], [6.39, 6.95, 1.59], [9.62, 1.85, 2.7], [6.31, 10.81, 1.88], [10.77, 10.36, 5.1]], "O": [[9.06, 7.84, 8.63], [10.31, 8.22, 4.16], [6.39, 2.69, 5.39], [5.81, 10.73, 4.11], [1.14, 3.18, 10.12], [2.55, 7.56, 0.19], [1.85, 8.79, 2.64], [8.46, 3.94, 3.44], [3.17, 0.9, 5.84], [1.91, 5.75, 9.2], [4.77, 10.62, 9.36], [10.64, 6.31, 1.61], [5.39, 7.79, 10.37], [7.01, 4.77, 0.72], [4.2, 9.33, 6.56], [4.36, 4.06, 10.27], [5.96, 0.13, 6.62], [9.85, 3.23, 8.97], [6.63, 7.38, 7.58], [4.59, 8.75, 1.97], [0.03, 3.52, 6.53], [7.11, 3.16, 9.86], [1.79, 9.08, 5.17], [7.76, 1.58, 7.52], [7.45, 9.66, 0.04], [2.04, 6.11, 2.74], [0.13, 3.81, 2.65], [7.24, 9.79, 8.39], [5.14, 2.18, 8.22], [3.07, 10.5, 0.43], [0.67, 1.69, 4.31], [8.4, 6.53, 2.9], [8.92, 1.04, 0.44], [7.72, 5.17, 8.58], [4.32, 6.04, 1.72], [5.39, 3.47, 2.34], [10.58, 5.53, 10.03], [6.23, 7.83, 5.02], [2.39, 3.72, 7.53], [0.86, 0.43, 10.49], [2.76, 3.48, 1.71], [5.55, 1.61, 0.31], [2.55, 0.7, 2.67], [5.64, 5.0, 4.31], [2.36, 9.05, 8.91], [8.22, 6.93, 10.99], [9.21, 1.14, 5.23], [3.78, 6.72, 7.45], [10.7, 5.6, 4.38], [2.47, 0.92, 8.51], [7.64, 9.03, 2.75], [8.58, 3.74, 6.46], [3.57, 6.59, 4.62], [5.29, 4.71, 7.15], [9.65, 3.63, 0.63], [10.61, 10.55, 2.62], [8.11, 9.71, 5.56], [0.42, 0.93, 6.82], [0.58, 1.62, 1.4], [10.26, 5.75, 7.48], [0.4, 9.25, 7.45], [8.48, 6.34, 5.76], [9.98, 0.69, 8.86], [7.27, 1.58, 3.18], [1.31, 6.77, 6.18], [2.65, 3.41, 4.33], [0.14, 9.16, 0.11]], "Ti": [[3.11, 7.59, 1.87], [6.68, 3.44, 3.68], [1.7, 2.36, 2.82], [8.37, 6.55, 7.6], [9.89, 5.1, 2.74], [9.89, 4.91, 5.91], [5.82, 3.45, 0.17]], "Zr": [[4.26, 0.52, 7.6], [1.11, 10.59, 1.32], [7.17, 0.82, 5.17], [8.62, 4.8, 10.48], [0.77, 10.92, 8.53], [6.76, 3.4, 7.65], [1.1, 7.21, 4.27], [1.82, 2.37, 5.88], [3.8, 9.1, 10.33], [6.37, 9.25, 6.62], [7.23, 8.28, 9.72], [5.12, 6.34, 5.83], [0.49, 4.36, 8.53], [8.23, 7.93, 4.38], [2.42, 8.26, 6.94], [3.8, 4.77, 3.21], [3.66, 4.93, 8.47], [10.45, 1.93, 10.6], [9.69, 1.99, 7.15]]}}, "density": {"method": "The volume that VASP's r²SCAN+rVV10 gave after the learned potential's quench.", "known_error": "It was 4% from the measured density (root mean square) in 45 oxide glasses and dense films.", "g_per_cm3": 5.5}, "thermal_conductivity": {"method": "Calculated by the harmonic theory of Allen and Feldman, in r²SCAN+rVV10 without spin, by our plane-wave PAW DFT code. That relaxed the cell's atoms again at its volume, to 0.003 eV/Å, and found its force constants by perturbation theory, at 500 eV and Γ. They were interpolated to 4×4×4 wavevectors, with the long-ranged forces of the Born charges. A mode's diffusivity sums its couplings to the others by the heat flux, and we gave that sum's delta function a Gaussian's standard deviation of 1 meV, which is four spacings of the lower half of the modes. The modes have Bose–Einstein statistics, and the structure is frozen at every temperature. Anharmonicity, the long free paths of sound waves, any electrons' heat and a film's interfaces are left out.", "known_error": "It usually reads low, and it failed its check on films. For about 55 bulk oxide glasses at room temperature, it gave a median 0.8 of the measured value, and 0.65 to 1.1 for eight in ten. About a quarter of those were measured as diffusivities, which we multiplied by our own heat capacities. For 19 oxide and nitride films the median was 0.8 too, but that range was 0.5 to 1.6, and it predicted the changes between one laboratory's films no better than assuming none. In–Zn and In–Ga–Zn oxides read 0.45 to 0.75, and no oxide of Hf or Zr could be checked. Other temperatures are nearly unchecked, and the cold values can be much lower still, as Si₃N₄'s was at 100 K.", "at_300_k_w_per_m_k": 0.901, "along_x_y_and_z_at_300_k_w_per_m_k": [0.918, 0.889, 0.896], "by_temperature_w_per_m_k": {"100 K": 0.429, "150 K": 0.613, "200 K": 0.745, "250 K": 0.837, "300 K": 0.901, "400 K": 0.98, "500 K": 1.02, "600 K": 1.05}}, "dielectric_response": {"method": "Perturbation theory in r²SCAN+rVV10 by our DFT code, on a shifted 2×2×2 mesh, with the ions' part from the harmonic modes at Γ. One soft mode can dominate that part in a cell.", "known_error": "These weren't themselves checked against measurements. In 356 oxide cells both constants were a median 2% above those of a method in VASP, whose static constant erred by about 25% against measured oxides. That one was 1.6 to 1.8 times too high for five of nine films with much La or Zr, and only 0.4 to 0.6 of the four highest measured constants, those of Nb₂O₅, SrTa₂O₆, LaLuO₃ and a bismuth borate.", "electronic_dielectric_constant": 4.68, "static_dielectric_constant": 25.5, "mean_born_charges_e": {"La": 4.33, "O": -2.58, "Ti": 4.69, "Zr": 5.09}}, "run_times": ["r²SCAN+rVV10 relaxation, perturbation theory with a field and Allen–Feldman sums in our DFT code (103 atoms): 644 s on 16 vCPUs (AMD EPYC)."]}